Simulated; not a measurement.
{"formula": "In2Sn5Bi2", "space_group": "C2/m", "property": "plasma frequency and Fermi velocity", "method": {"name": "r²SCAN+rVV10", "program": "The DFT code and BoltzTraP2 26.3.1", "known_error": "In our tests on 28 metals, its plasma frequencies missed the measured ones by 13% in the median and were mostly too high, most of all in the magnets Fe and FeSn, at 1.7 and 2.6 times the measured."}, "notes": ["BoltzTraP2 interpolated the bands from 4942 irreducible k-points. The sums over the Fermi surface are at 300 K, without spin–orbit coupling. The plasma frequency is Drude's, unscreened. All electrons are taken to have one mean free path λ, which isn't calculated. Correlations that make electrons heavier are left out."], "caution": "The crystal's structure or ground state is in some doubt; see the notes after the results.", "structure": {"cell": {"a": 13.225, "b": 5.28, "c": 7.495, "beta": 105.62}, "sites": [["In", "4i", 0.2083, 0, 0.3261], ["Sn", "2a", 0, 0, 0], ["Sn", "4i", 0.1062, 0, 0.6535], ["Sn", "4i", 0.4296, 0, 0.6477], ["Bi", "4i", 0.3526, 0, 0.0512]], "relaxed_in": "r²SCAN+rVV10", "starting_structure": "a calculated one from the Alexandria database"}, "values": {"plasma_frequency_eV": 6.49, "rms_fermi_velocity_1e5_m_per_s": 10.1, "resistivity_times_mean_free_path_1e-16_ohm_m2": 12.7, "lowest_plasma_frequency_eV": 5.28, "highest_plasma_frequency_eV": 7.44, "resistivity_times_mean_free_path_along_best_axis_1e-16_ohm_m2": 10.1, "resistivity_times_mean_free_path_along_worst_axis_1e-16_ohm_m2": 17.7}, "ground_state": {"method": "r²SCAN+rVV10", "program": "dft", "energy_above_hull_meV_per_atom": 162, "magnetic_order": "none"}, "notes_on_the_results": {"notes": ["The plasma frequency is 7.44 eV at 21° from c, 6.57 along b and 5.28 at 4° from [101], with a root mean square of 6.49. On their own k-mesh, these sums have 0.44 states per eV and atom at the Fermi level.", "The resistivity times λ is 10.1 × 10⁻¹⁶ Ω m² at 22° from c, 12.3 along b and 17.7 at 5° from [101], with a harmonic mean of 12.7.", "The remaining notes are on the crystal's structure and ground state.", "Started from a learned potential's guess instead, DFT relaxes the crystal into another form, with space group C2/m and 28.87 Å³ per atom, which is 31 meV per atom lower, and which the energy above the hull doesn't count."]}, "run_times": {"this_property": ["r²SCAN+rVV10 single point with band energies, 11 runs (9 atoms, 192 k-points): from 14 s (bands at 86 k-points) to 68 s (bands at 1,647 k-points) on 16 vCPUs (AMD EPYC), summing to 6.1 min.", "BoltzTraP2, band interpolation and Boltzmann transport, 4 runs (9 atoms, 6 bands): from 9 s (86 irreducible k-points) to 24 s (1,690 irreducible k-points) on 4 vCPUs (AMD EPYC), summing to 54 s.", "BoltzTraP2, band interpolation and Boltzmann transport (9 atoms, 6 bands, 4,942 irreducible k-points): 61 s on 32 vCPUs (AMD EPYC).", "Together these used 2.2 vCPU-hours."]}}